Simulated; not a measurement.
{"formula": "NaI3O8", "space_group": "P-4", "property": "electronic permittivity and Born charges", "method": {"name": "HSE06 perturbation theory, with the ions held, on the structure from r²SCAN", "program": "dft", "known_error": "In our tests of HSE06 on 19 crystals without moments, the electronic permittivity was typically 2% from the measured one, and at worst 35% too low."}, "notes": ["The indices and the reflectance, at normal incidence, hold well below the gap and above the vibrations, and the polarisability is by Clausius and Mossotti's relation. A single permittivity is a mean over directions, and the single index and the reflectance follow from the mean electronic permittivity. The principal indices are listed lowest first, and the birefringence is their spread.", "Tensors have x along a and y in the plane of a and b, and a Born tensor is that of the atom at its site's listed position, with a row for each direction of the field. An element's sites are numbered in the structure's order.", "The structure's stability wasn't tested in HSE06.", "The values leave out spin–orbit coupling.", "The remaining notes are on the crystal's structure and ground state.", "The gap in r²SCAN is typically 20 to 30% too narrow, by our tests."], "structure": {"cell": {"a": 8.15, "c": 5.766}, "sites": [["Na", "1a", 0, 0, 0], ["Na", "1c", 0.5, 0.5, 0], ["I", "2g", 0, 0.5, 0.1059], ["I", "4h", 0.23, 0.2482, 0.613], ["O", "4h", 0.0133, 0.2257, 0.6583], ["O", "4h", 0.0891, 0.7343, 0.1412], ["O", "4h", 0.1675, 0.4472, 0.3017], ["O", "4h", 0.2682, 0.4272, 0.7873]], "relaxed_in": "r²SCAN", "starting_structure": "a calculated one from the Materials Project"}, "values": {"electronic_permittivity": 3.55, "refractive_index": 1.88, "principal_refractive_indices": [1.769, 1.94, 1.94], "birefringence": 0.171, "reflectance_below_the_gap": 0.094, "electronic_polarisability_Å3_per_formula_unit": 21.0, "electronic_permittivity_tensor": [[3.76, 0, 0], [0, 3.76, 0], [0, 0, 3.13]], "born_charges_e": [{"site": "Na1", "mean": 1.19, "tensor": [[1.17, 0.12, 0], [-0.12, 1.17, 0], [0, 0, 1.24]]}, {"site": "Na2", "mean": 1.26, "tensor": [[1.32, -0.21, 0], [0.21, 1.32, 0], [0, 0, 1.14]]}, {"site": "I1", "mean": 4.6, "tensor": [[4.57, 1.88, 0], [0.26, 5.84, 0], [0, 0, 3.39]]}, {"site": "I2", "mean": 4.06, "tensor": [[3.7, -1.67, 1.6], [-0.71, 5.19, -0.81], [0.63, -0.08, 3.3]]}, {"site": "O1", "mean": -1.54, "tensor": [[-2.58, 0.07, -0.22], [0.05, -0.98, 0.08], [-0.59, -0.09, -1.04]]}, {"site": "O2", "mean": -2.05, "tensor": [[-2.12, -1.06, -1.37], [-1.56, -2.7, -1.37], [-0.46, -0.06, -1.32]]}, {"site": "O3", "mean": -1.85, "tensor": [[-1.75, 0.17, -1.13], [0.47, -2.13, 0.85], [-0.47, 0.47, -1.67]]}, {"site": "O4", "mean": -1.54, "tensor": [[-1.15, 0.08, -0.06], [0.11, -1.91, -0.93], [0.22, -0.58, -1.56]]}]}, "ground_state": {"method": "r²SCAN", "program": "dft", "energy_above_hull_meV_per_atom": 0, "magnetic_order": "none"}, "run_times": {"this_property": ["HSE06 single point (24 atoms, 8 k-points): 15 s on 16 vCPUs (AMD EPYC).", "HSE06 DFPT permittivity and Born charges with their ground state (24 atoms, 8 k-points, further k-points of its own for the field's response): 93 s on 16 vCPUs (AMD EPYC).", "Together these used 29 vCPU-minutes."]}}